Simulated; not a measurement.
{"material": "amorphous La₀.₇Al₀.₃O₁.₅ on SiGe", "family": "amorphous insulators on silicon, germanium and other cubic channels", "design": {"channel": "SiGe", "host": "La", "guest": "Al", "share": 0.3, "nitrogen": 0}, "what": "one periodic stack of amorphous La₀.₇Al₀.₃O₁.₅ and SiGe(001), with two interfaces", "formula": "Al14La32Ge44O85Si44", "method": "A stack is periodic, with two abrupt interfaces on SiGe(001), and has no native oxide, interlayer, hydrogen or fixed charge. The insulator has just enough extra anions to take the electrons of the faces' cut bonds. The channel is an unstrained, ordered cell of eight atoms, and not a random alloy. The insulator was melted and quenched between the faces by the learned potential PET-MAD, with every mass set to 25 u, under restraints that keep the channel whole, its back bonds free of anions, the anions apart and the film unpolarised. Then r²SCAN relaxed it for up to about eight steps at one k-point, with the channel's inner planes held, and lined up the two sides by the potentials at their atoms. The insulator's edges are medians over 6 cells of the glass alone, which PET-MAD quenched and r²SCAN relaxed. They are from PBE0 with 1/ε∞ of exact exchange, in one snapshot of PET-MAD's zero-point and 300 K vibrations. The channel's edges are HSE06's at r²SCAN's lattice, with the valence edge raised as spin–orbit coupling raises r²SCAN's. The code is our DFT code, but for the channel's lattice and spin–orbit shift and the glass's ε∞, which are VASP's.", "check_against_measurements": {"summary": "This method failed its check, against internal photoemission from one group on 12 channels and photoemission from seven groups on silicon. Between channels, a change in the insulator's conduction edge over the channel's valence edge was 0.68 eV off (root mean square), where 0.5 was allowed and predicting no change gives 0.70. A change of insulator was 0.69 eV off for electrons, against 0.64, and 0.87 for holes, against 0.92. Without silica, both were about twice as far off as predicting no change. Against internal photoemission, the conduction edges of insulators other than silica lay 0.5 eV too low on silicon, on average, and 0.5 eV too high on germanium. Barriers for holes were 0.7 eV too high on average, and Al₂O₃'s and HfO₂'s on silicon 0.9 to 2.3 eV too high. Nine of the alloy channels weren't compared, SiGe among them. The channel's gap, which the barrier for electrons subtracts, is unchecked, as are the density, the permittivity and the bonds.", "properties": {}}, "caveats": ["The potential feels no long-range field, and it sets where the ions near the interface end up, and so the interface's dipole. Melting eight pairs again in r²SCAN moved their mean barriers by up to 0.7 eV, and the standard errors leave that out.", "A stack has a gap if r²SCAN gives it over 0.3 eV at its one k-point. The others are averaged in, and the mean is unsound if they are the majority.", "By our own rule, a cell is partly crystallised if its cations' strongest Bragg peak is over half a perfect crystal's. Glassy ones have 0.15 to 0.4 of it, and some lie between.", "The hybrid's gaps of these glasses can miss those of real films by about 2 eV either way. Silica's is 9.9 eV against a measured 8.9 (Afanas'ev and Stesmans, 2000)."], "this_stack": {"electron_barrier_ev": 2.384, "hole_barrier_ev": 2.241, "r2scan_gap_at_one_k_point_ev": 1.134}, "mean_of_all_stacks": {"electron_barrier_ev": 2.36, "hole_barrier_ev": 2.265, "percent_with_a_gap": 100.0}, "partly_crystallised": false, "strongest_bragg_peak_of_the_cations": 0.256, "mean_atom_of_the_channel_faces": {"bonds_to_insulator_anions": 2.0, "bonds_to_insulator_cations": 0.0, "bonds_along_the_face": 0.0, "share_with_under_four_bonds": 0.0}, "largest_force_left_ev_angstrom": 0.215, "quench_ps": 13.8, "structure_from_learned_potential": {"lattice_angstrom": [[11.106, 0.0, 0.0], [0.0, 11.106, 0.0], [0.0, 0.0, 32.04]], "sites_fractional": [["Si", 0.0374, 0.0143, 0.4335], ["Ge", 0.2445, 0.2244, 0.4361], ["Si", 0.9801, 0.4778, 0.4333], ["Ge", 0.2719, 0.7698, 0.4323], ["Si", 0.4816, 0.98, 0.4296], ["Ge", 0.7788, 0.2627, 0.4323], ["Si", 0.5337, 0.5118, 0.4396], ["Ge", 0.7326, 0.7358, 0.433], ["Si", 0.1239, 0.3695, 0.3938], ["Ge", 0.3792, 0.1218, 0.3879], ["Si", 0.1314, 0.8785, 0.3882], ["Ge", 0.3897, 0.6178, 0.3944], ["Si", 0.6261, 0.3734, 0.3921], ["Ge", 0.8952, 0.1215, 0.3906], ["Si", 0.6197, 0.872, 0.3887], ["Ge", 0.8827, 0.6247, 0.3905], ["Si", 0.0075, 0.2517, 0.3466], ["Ge", 0.2494, 0.0023, 0.3444], ["Si", 0.0054, 0.7514, 0.3474], ["Ge", 0.249, 0.5, 0.3503], ["Si", 0.5054, 0.2513, 0.3476], ["Ge", 0.7506, 0.0024, 0.3486], ["Si", 0.5013, 0.7456, 0.3467], ["Ge", 0.7476, 0.5016, 0.3474], ["Si", 0.1223, 0.125, 0.3033], ["Ge", 0.3778, 0.375, 0.3033], ["Si", 0.1223, 0.625, 0.3033], ["Ge", 0.3778, 0.875, 0.3033], ["Si", 0.6223, 0.125, 0.3033], ["Ge", 0.8778, 0.375, 0.3033], ["Si", 0.6223, 0.625, 0.3033], ["Ge", 0.8778, 0.875, 0.3033], ["Si", 0.0027, 0.0, 0.26], ["Ge", 0.2472, 0.25, 0.26], ["Si", 0.0027, 0.5, 0.26], ["Ge", 0.2472, 0.75, 0.26], ["Si", 0.5027, 0.0, 0.26], ["Ge", 0.7472, 0.25, 0.26], ["Si", 0.5027, 0.5, 0.26], ["Ge", 0.7472, 0.75, 0.26], ["Si", 0.1223, 0.375, 0.2166], ["Ge", 0.3778, 0.125, 0.2166], ["Si", 0.1223, 0.875, 0.2166], ["Ge", 0.3778, 0.625, 0.2166], ["Si", 0.6223, 0.375, 0.2166], ["Ge", 0.8778, 0.125, 0.2166], ["Si", 0.6223, 0.875, 0.2166], ["Ge", 0.8778, 0.625, 0.2166], ["Si", 0.0027, 0.25, 0.1733], ["Ge", 0.2472, 0.0, 0.1733], ["Si", 0.0027, 0.75, 0.1733], ["Ge", 0.2472, 0.5, 0.1733], ["Si", 0.5027, 0.25, 0.1733], ["Ge", 0.7472, 0.0, 0.1733], ["Si", 0.5027, 0.75, 0.1733], ["Ge", 0.7472, 0.5, 0.1733], ["Si", 0.1223, 0.125, 0.13], ["Ge", 0.3778, 0.375, 0.13], ["Si", 0.1223, 0.625, 0.13], ["Ge", 0.3778, 0.875, 0.13], ["Si", 0.6223, 0.125, 0.13], ["Ge", 0.8778, 0.375, 0.13], ["Si", 0.6223, 0.625, 0.13], ["Ge", 0.8778, 0.875, 0.13], ["Si", 0.0045, 0.0018, 0.0848], ["Ge", 0.2509, 0.2461, 0.0852], ["Si", 0.0003, 0.5011, 0.0872], ["Ge", 0.2525, 0.7454, 0.0877], ["Si", 0.4984, 0.0055, 0.0871], ["Ge", 0.7549, 0.2443, 0.085], ["Si", 0.5078, 0.4978, 0.0854], ["Ge", 0.7463, 0.7505, 0.0858], ["Si", 0.1197, 0.3729, 0.0455], ["Ge", 0.3862, 0.1294, 0.0388], ["Si", 0.1297, 0.8717, 0.0455], ["Ge", 0.3879, 0.628, 0.0432], ["Si", 0.6302, 0.372, 0.0422], ["Ge", 0.8887, 0.126, 0.037], ["Si", 0.6155, 0.8792, 0.0459], ["Ge", 0.881, 0.6295, 0.0425], ["Si", 0.9967, 0.2774, 0.9949], ["Ge", 0.273, 0.9709, 0.9994], ["Si", 0.0259, 0.7366, 0.0024], ["Ge", 0.231, 0.5195, 0.0065], ["Si", 0.5344, 0.2394, 0.9961], ["Ge", 0.726, 0.0125, 0.0009], ["Si", 0.4904, 0.7708, 0.0001], ["Ge", 0.775, 0.4811, 0.9984], ["O", 0.6403, 0.845, 0.5771], ["O", 0.6672, 0.4437, 0.7713], ["O", 0.2479, 0.3387, 0.5737], ["O", 0.2595, 0.4575, 0.9562], ["Al", 0.9709, 0.5824, 0.8604], ["O", 0.8899, 0.0938, 0.7727], ["O", 0.6274, 0.1333, 0.982], ["O", 0.1085, 0.2841, 0.6506], ["O", 0.3035, 0.8515, 0.6522], ["O", 0.7434, 0.9429, 0.9516], ["O", 0.7387, 0.1631, 0.8383], ["La", 0.1442, 0.9006, 0.6985], ["La", 0.05, 0.0331, 0.8097], ["O", 0.032, 0.0433, 0.6589], ["La", 0.4485, 0.9913, 0.6249], ["O", 0.7242, 0.7171, 0.7036], ["Al", 0.0937, 0.6546, 0.5059], ["La", 0.254, 0.1387, 0.5449], ["O", 0.4407, 0.6973, 0.5658], ["Al", 0.7794, 0.4079, 0.9013], ["O", 0.2143, 0.7261, 0.481], ["La", 0.699, 0.9916, 0.7967], ["O", 0.649, 0.4092, 0.872], ["O", 0.3653, 0.3285, 0.8746], ["Al", 0.4483, 0.8338, 0.762], ["O", 0.4768, 0.3068, 0.9565], ["O", 0.5889, 0.6983, 0.8811], ["O", 0.0374, 0.776, 0.6313], ["O", 0.2733, 0.116, 0.6226], ["O", 0.9707, 0.7359, 0.5257], ["O", 0.4682, 0.5375, 0.8311], ["O", 0.6908, 0.9368, 0.8683], ["O", 0.1327, 0.1107, 0.4551], ["O", 0.8612, 0.5829, 0.7592], ["O", 0.7462, 0.5123, 0.9434], ["O", 0.0336, 0.3343, 0.7746], ["O", 0.2933, 0.8775, 0.7704], ["La", 0.6669, 0.6226, 0.8166], ["La", 0.8237, 0.3094, 0.7943], ["La", 0.2998, 0.6538, 0.821], ["O", 0.1657, 0.6687, 0.7012], ["La", 0.3746, 0.6461, 0.6808], ["O", 0.9678, 0.8008, 0.9621], ["O", 0.5227, 0.8985, 0.7201], ["Al", 0.9964, 0.304, 0.8971], ["O", 0.9938, 0.9302, 0.8715], ["O", 0.4414, 0.0876, 0.8972], ["O", 0.165, 0.5938, 0.55], ["O", 0.4874, 0.4517, 0.4822], ["La", 0.7666, 0.7355, 0.9235], ["La", 0.8495, 0.9229, 0.6115], ["O", 0.9726, 0.9346, 0.4676], ["O", 0.7001, 0.3698, 0.6391], ["O", 0.2941, 0.8641, 0.8607], ["O", 0.9393, 0.4158, 0.5561], ["La", 0.5357, 0.2257, 0.8549], ["La", 0.2217, 0.77, 0.5896], ["La", 0.7377, 0.4931, 0.6982], ["Al", 0.0211, 0.6814, 0.6745], ["Al", 0.8901, 0.862, 0.5063], ["Al", 0.6279, 0.8287, 0.685], ["La", 0.3726, 0.1192, 0.7376], ["O", 0.0745, 0.6107, 0.8204], ["O", 0.695, 0.9546, 0.6617], ["O", 0.2824, 0.5471, 0.6262], ["Al", 0.5789, 0.7073, 0.5944], ["O", 0.9606, 0.5377, 0.6719], ["O", 0.2565, 0.4781, 0.7834], ["O", 0.0514, 0.6181, 0.9062], ["O", 0.4889, 0.3851, 0.5866], ["Al", 0.8359, 0.7327, 0.7424], ["O", 0.3884, 0.8775, 0.4504], ["O", 0.5383, 0.0442, 0.4701], ["O", 0.0263, 0.544, 0.4749], ["O", 0.9108, 0.4311, 0.8678], ["O", 0.8598, 0.9718, 0.5434], ["Al", 0.1146, 0.1407, 0.6261], ["La", 0.0655, 0.5367, 0.7524], ["La", 0.1305, 0.8311, 0.9101], ["O", 0.832, 0.6559, 0.8628], ["O", 0.4873, 0.924, 0.8082], ["La", 0.2917, 0.2214, 0.9302], ["O", 0.7609, 0.7905, 0.4841], ["La", 0.0194, 0.2137, 0.7133], ["O", 0.3188, 0.9277, 0.5594], ["O", 0.7665, 0.8076, 0.7834], ["O", 0.4512, 0.6787, 0.7603], ["O", 0.5646, 0.7142, 0.9619], ["La", 0.702, 0.177, 0.6676], ["O", 0.4969, 0.4756, 0.6913], ["O", 0.8172, 0.2925, 0.717], ["O", 0.9652, 0.7808, 0.7158], ["O", 0.843, 0.2694, 0.9156], ["O", 0.6391, 0.61, 0.4523], ["O", 0.0574, 0.2449, 0.95], ["La", 0.483, 0.5207, 0.9046], ["O", 0.2923, 0.616, 0.8931], ["La", 0.8365, 0.0638, 0.8972], ["O", 0.7027, 0.358, 0.5459], ["La", 0.3606, 0.3247, 0.6454], ["O", 0.0222, 0.193, 0.8573], ["La", 0.4591, 0.4258, 0.7606], ["O", 0.3896, 0.8637, 0.9788], ["O", 0.1353, 0.3862, 0.8897], ["La", 0.3596, 0.4995, 0.5461], ["La", 0.2015, 0.3134, 0.8234], ["O", 0.489, 0.0964, 0.5566], ["O", 0.1347, 0.6434, 0.9878], ["O", 0.5441, 0.7461, 0.647], ["O", 0.0637, 0.1396, 0.5742], ["Al", 0.331, 0.9566, 0.819], ["La", 0.5044, 0.8926, 0.5251], ["O", 0.3213, 0.2484, 0.4837], ["La", 0.5485, 0.2398, 0.5088], ["O", 0.2127, 0.008, 0.95], ["Al", 0.1777, 0.5243, 0.9138], ["O", 0.8063, 0.127, 0.6095], ["O", 0.6709, 0.5793, 0.5838], ["La", 0.8154, 0.5335, 0.5241], ["O", 0.1477, 0.0702, 0.7402], ["O", 0.7426, 0.2021, 0.4812], ["O", 0.268, 0.0999, 0.8162], ["O", 0.8714, 0.3911, 0.4521], ["O", 0.9022, 0.387, 0.9888], ["O", 0.4998, 0.2157, 0.7822], ["Al", 0.6409, 0.4213, 0.5923], ["O", 0.4883, 0.1531, 0.6695], ["La", 0.8706, 0.1967, 0.5475], ["La", 0.5038, 0.894, 0.8991], ["La", 0.0841, 0.4515, 0.6057], ["O", 0.311, 0.295, 0.719]]}, "structure_after_r2scan": {"lattice_angstrom": [[11.106, 0.0, 0.0], [0.0, 11.106, 0.0], [0.0, 0.0, 32.04]], "sites_fractional": [["Si", 0.0276, 0.0193, 0.4311], ["Ge", 0.2353, 0.2267, 0.4351], ["Si", 0.9655, 0.483, 0.4316], ["Ge", 0.2662, 0.7646, 0.4292], ["Si", 0.4744, 0.9773, 0.4303], ["Ge", 0.766, 0.2646, 0.4302], ["Si", 0.5274, 0.5092, 0.4373], ["Ge", 0.7327, 0.729, 0.4323], ["Si", 0.1185, 0.3739, 0.3946], ["Ge", 0.3744, 0.1222, 0.3885], ["Si", 0.1247, 0.8773, 0.3883], ["Ge", 0.3874, 0.619, 0.3925], ["Si", 0.6189, 0.3723, 0.3898], ["Ge", 0.8875, 0.1273, 0.3894], ["Si", 0.6187, 0.8721, 0.3907], ["Ge", 0.8756, 0.6248, 0.3868], ["Si", 0.006, 0.2533, 0.3462], ["Ge", 0.2466, 0.9995, 0.3445], ["Si", 0.003, 0.751, 0.3461], ["Ge", 0.2472, 0.4988, 0.3494], ["Si", 0.5006, 0.2483, 0.3464], ["Ge", 0.7486, 0.0003, 0.3483], ["Si", 0.5026, 0.7471, 0.3464], ["Ge", 0.7432, 0.498, 0.3455], ["Si", 0.1223, 0.125, 0.3033], ["Ge", 0.3778, 0.375, 0.3033], ["Si", 0.1223, 0.625, 0.3033], ["Ge", 0.3778, 0.875, 0.3033], ["Si", 0.6223, 0.125, 0.3033], ["Ge", 0.8778, 0.375, 0.3033], ["Si", 0.6223, 0.625, 0.3033], ["Ge", 0.8778, 0.875, 0.3033], ["Si", 0.0027, 0.0, 0.26], ["Ge", 0.2472, 0.25, 0.26], ["Si", 0.0027, 0.5, 0.26], ["Ge", 0.2472, 0.75, 0.26], ["Si", 0.5027, 0.0, 0.26], ["Ge", 0.7472, 0.25, 0.26], ["Si", 0.5027, 0.5, 0.26], ["Ge", 0.7472, 0.75, 0.26], ["Si", 0.1223, 0.375, 0.2166], ["Ge", 0.3778, 0.125, 0.2166], ["Si", 0.1223, 0.875, 0.2166], ["Ge", 0.3778, 0.625, 0.2166], ["Si", 0.6223, 0.375, 0.2166], ["Ge", 0.8778, 0.125, 0.2166], ["Si", 0.6223, 0.875, 0.2166], ["Ge", 0.8778, 0.625, 0.2166], ["Si", 0.0027, 0.25, 0.1733], ["Ge", 0.2472, 0.0, 0.1733], ["Si", 0.0027, 0.75, 0.1733], ["Ge", 0.2472, 0.5, 0.1733], ["Si", 0.5027, 0.25, 0.1733], ["Ge", 0.7472, 0.0, 0.1733], ["Si", 0.5027, 0.75, 0.1733], ["Ge", 0.7472, 0.5, 0.1733], ["Si", 0.1223, 0.125, 0.13], ["Ge", 0.3778, 0.375, 0.13], ["Si", 0.1223, 0.625, 0.13], ["Ge", 0.3778, 0.875, 0.13], ["Si", 0.6223, 0.125, 0.13], ["Ge", 0.8778, 0.375, 0.13], ["Si", 0.6223, 0.625, 0.13], ["Ge", 0.8778, 0.875, 0.13], ["Si", 0.0023, 0.0034, 0.0855], ["Ge", 0.2489, 0.2476, 0.086], ["Si", 0.9984, 0.5006, 0.0876], ["Ge", 0.2522, 0.745, 0.0877], ["Si", 0.4959, 0.0058, 0.088], ["Ge", 0.752, 0.2483, 0.0857], ["Si", 0.5048, 0.4996, 0.0856], ["Ge", 0.7449, 0.7521, 0.0872], ["Si", 0.1164, 0.3709, 0.0456], ["Ge", 0.3795, 0.1274, 0.0401], ["Si", 0.1236, 0.8691, 0.0467], ["Ge", 0.3851, 0.6265, 0.0414], ["Si", 0.6254, 0.3737, 0.0427], ["Ge", 0.8847, 0.1301, 0.0387], ["Si", 0.6144, 0.8797, 0.0474], ["Ge", 0.8745, 0.6283, 0.0443], ["Si", 0.9877, 0.2793, 0.995], ["Ge", 0.2656, 0.9672, 0.0014], ["Si", 0.0169, 0.7348, 0.0044], ["Ge", 0.2223, 0.5185, 0.0062], ["Si", 0.5242, 0.2399, 0.9982], ["Ge", 0.7211, 0.0201, 0.0048], ["Si", 0.4915, 0.774, 0.0006], ["Ge", 0.7701, 0.484, 0.9997], ["O", 0.6111, 0.832, 0.5732], ["O", 0.624, 0.4173, 0.7724], ["O", 0.2102, 0.338, 0.5713], ["O", 0.2371, 0.4577, 0.9552], ["Al", 0.9355, 0.5885, 0.8616], ["O", 0.8495, 0.0834, 0.7813], ["O", 0.622, 0.1378, 0.9838], ["O", 0.0663, 0.2855, 0.6449], ["O", 0.2467, 0.8527, 0.6501], ["O", 0.7561, 0.9537, 0.9572], ["O", 0.6959, 0.1636, 0.8435], ["La", 0.0879, 0.8976, 0.697], ["La", 0.0208, 0.0284, 0.8127], ["O", 0.9945, 0.0474, 0.6587], ["La", 0.4002, 0.9867, 0.6279], ["O", 0.6786, 0.7003, 0.7003], ["Al", 0.0804, 0.6601, 0.5018], ["La", 0.2214, 0.1381, 0.5437], ["O", 0.4096, 0.6918, 0.5599], ["Al", 0.755, 0.4208, 0.9029], ["O", 0.2132, 0.7038, 0.4762], ["La", 0.6779, 0.9724, 0.8076], ["O", 0.6188, 0.4242, 0.8771], ["O", 0.3292, 0.3269, 0.8806], ["Al", 0.4203, 0.8313, 0.7624], ["O", 0.4585, 0.3069, 0.9603], ["O", 0.5057, 0.7009, 0.8731], ["O", 0.9808, 0.7685, 0.631], ["O", 0.2332, 0.1152, 0.6219], ["O", 0.0006, 0.776, 0.5263], ["O", 0.424, 0.5015, 0.8334], ["O", 0.6713, 0.9187, 0.8781], ["O", 0.1259, 0.1113, 0.4533], ["O", 0.8146, 0.5727, 0.7604], ["O", 0.7388, 0.5237, 0.9465], ["O", 0.0037, 0.3408, 0.7761], ["O", 0.2641, 0.8654, 0.7741], ["La", 0.6206, 0.6047, 0.8187], ["La", 0.7991, 0.2978, 0.7948], ["La", 0.2802, 0.6572, 0.825], ["O", 0.1172, 0.6627, 0.6992], ["La", 0.3235, 0.6508, 0.676], ["O", 0.9558, 0.8005, 0.9654], ["O", 0.4641, 0.8746, 0.7127], ["Al", 0.9699, 0.3107, 0.8967], ["O", 0.9586, 0.9291, 0.8761], ["O", 0.4239, 0.0931, 0.8951], ["O", 0.1344, 0.5863, 0.5458], ["O", 0.4824, 0.45, 0.4804], ["La", 0.7626, 0.7546, 0.9238], ["La", 0.7973, 0.909, 0.6076], ["O", 0.9506, 0.9509, 0.4651], ["O", 0.6524, 0.358, 0.641], ["O", 0.2725, 0.8691, 0.8624], ["O", 0.9034, 0.4087, 0.5511], ["La", 0.5021, 0.2493, 0.8509], ["La", 0.162, 0.7714, 0.5864], ["La", 0.7123, 0.4753, 0.6986], ["Al", 0.9711, 0.6722, 0.6742], ["Al", 0.8865, 0.8667, 0.5049], ["Al", 0.5826, 0.8129, 0.6818], ["La", 0.3238, 0.1171, 0.738], ["O", 0.0407, 0.6352, 0.8238], ["O", 0.6508, 0.9422, 0.6609], ["O", 0.2364, 0.5571, 0.6216], ["Al", 0.5431, 0.6975, 0.5904], ["O", 0.9123, 0.5286, 0.6711], ["O", 0.2183, 0.4909, 0.783], ["O", 0.0092, 0.6202, 0.9095], ["O", 0.4503, 0.3792, 0.5842], ["Al", 0.7825, 0.7195, 0.7414], ["O", 0.3772, 0.8753, 0.4487], ["O", 0.5243, 0.0375, 0.4724], ["O", 0.9934, 0.5613, 0.4728], ["O", 0.8786, 0.4356, 0.8659], ["O", 0.8274, 0.9671, 0.5405], ["Al", 0.0743, 0.1386, 0.6238], ["La", 0.0275, 0.5511, 0.7579], ["La", 0.1064, 0.8279, 0.9099], ["O", 0.793, 0.6573, 0.8638], ["O", 0.4589, 0.9461, 0.8024], ["La", 0.2768, 0.2102, 0.9324], ["O", 0.7814, 0.7614, 0.4835], ["La", 0.0102, 0.2282, 0.7124], ["O", 0.2722, 0.924, 0.5579], ["O", 0.7052, 0.7906, 0.7811], ["O", 0.4399, 0.6778, 0.7709], ["O", 0.5619, 0.7283, 0.9598], ["La", 0.6701, 0.1627, 0.6682], ["O", 0.4289, 0.4722, 0.6863], ["O", 0.7933, 0.2783, 0.7167], ["O", 0.9159, 0.7674, 0.717], ["O", 0.8207, 0.284, 0.919], ["O", 0.6375, 0.6026, 0.4503], ["O", 0.0396, 0.2413, 0.9495], ["La", 0.4408, 0.5198, 0.9075], ["O", 0.2504, 0.6294, 0.8972], ["La", 0.8091, 0.079, 0.9005], ["O", 0.6677, 0.3434, 0.5487], ["La", 0.3215, 0.3221, 0.6441], ["O", 0.9892, 0.1964, 0.8583], ["La", 0.4134, 0.434, 0.7571], ["O", 0.3865, 0.8658, 0.9822], ["O", 0.1009, 0.3989, 0.8887], ["La", 0.3267, 0.4978, 0.5428], ["La", 0.1799, 0.3166, 0.824], ["O", 0.4459, 0.0913, 0.5564], ["O", 0.1227, 0.6405, 0.9881], ["O", 0.5, 0.7389, 0.6417], ["O", 0.0288, 0.1325, 0.5716], ["Al", 0.3032, 0.9585, 0.8193], ["La", 0.4573, 0.8899, 0.5266], ["O", 0.3047, 0.2542, 0.4838], ["La", 0.5202, 0.2332, 0.5094], ["O", 0.2067, 0.9977, 0.9514], ["Al", 0.1402, 0.53, 0.9166], ["O", 0.7618, 0.1149, 0.6076], ["O", 0.6343, 0.5675, 0.5825], ["La", 0.7682, 0.5132, 0.5201], ["O", 0.1081, 0.0617, 0.7406], ["O", 0.7204, 0.2144, 0.4793], ["O", 0.2257, 0.0944, 0.8175], ["O", 0.8587, 0.3926, 0.4488], ["O", 0.9014, 0.3953, 0.9903], ["O", 0.4031, 0.2425, 0.7863], ["Al", 0.6014, 0.4118, 0.5933], ["O", 0.4494, 0.1492, 0.6723], ["La", 0.8372, 0.1871, 0.5471], ["La", 0.4687, 0.891, 0.902], ["La", 0.0481, 0.4512, 0.6011], ["O", 0.2399, 0.2833, 0.715]]}, "definitions": "The barrier for holes is the channel's valence edge less the insulator's, and that for electrons is the insulator's conduction edge less the channel's. By our own rule, the glass's valence edge passes over one filled level for every 20 anions, which in oxides usually puts it 0.2 to 0.7 eV under the highest, and with nitrogen can put it further. Its conduction edge passes over up to as many empty levels that are spread over fewer than ten atoms.", "run_times": ["r²SCAN and HSE06 on the channel's crystal in our DFT code (8 atoms): 40 s on 16 vCPUs (AMD EPYC).", "melt, quench and vibrations of the glass with PET-MAD, 6 runs (100 atoms): 1,392 to 1,941 s each on 4 vCPUs (AMD EPYC).", "r²SCAN relaxation of the glass in our DFT code, 6 runs (100 atoms): 110 to 1,092 s each on 16 vCPUs (AMD EPYC, Intel Xeon).", "levels of the glass in our DFT code, once with HSE06 and twice with dielectric-dependent PBE0, 6 runs (100 atoms): 223 to 820 s each on 16 vCPUs (AMD EPYC, Intel Xeon).", "melt and quench of the insulator on the channel with PET-MAD, 10 runs (219 atoms): 545 to 1,950 s each on 16 vCPUs (AMD EPYC, Intel Xeon).", "r²SCAN relaxation of the stack in our DFT code, 10 runs (219 atoms): 144 to 429 s each on 16 vCPUs (AMD EPYC, Intel Xeon)."]}